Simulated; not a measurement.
{"formula": "FeOCl", "space_group": "Pmmn", "property": "relaxed structure and ground state", "method": {"name": "revPBE+D3", "program": "dft", "in_general": "The crystal is relaxed with density functional theory in a plane-wave PAW code, using revPBE+D3, with spin. That is revPBE, a GGA functional, with the D3(BJ) correction for dispersion forces. DFT starts from a learned potential's guess (PET-MAD or PET-OMat) where that lies near the starting structure, and from the starting structure too where the guess goes far. A few collinear magnetic orders are tried wherever a moment survives, and the relaxation keeps the starting symmetry unless such an order lowers it. All this is at 0 K, for perfectly ordered crystals, without zero-point energy, spin–orbit coupling or a Hubbard U."}, "caution": "Some of these results are doubtful; see the notes after them.", "values": {"volume_Å3_per_atom": 16.32, "density_g_per_cm3": 3.64, "formation_energy_eV_per_atom": -1.038, "band_gap_eV": 0.34, "least_direct_gap_eV": 0.48, "magnetic_order": "antiferromagnetic", "net_spin_moment_μB_per_formula_unit": 0.0, "largest_atomic_spin_moment_μB": 3.43}, "structure": {"origin_choice": 2, "cell": {"a": 3.368, "b": 3.679, "c": 7.904}, "sites": [["Fe", "2a", 0.25, 0.25, 0.121], ["O", "2b", 0.25, 0.75, 0.0525], ["Cl", "2b", 0.25, 0.75, 0.6698]], "relaxed_in": "revPBE+D3", "starting_structure": "a measured one from the Crystallography Open Database", "before_relaxation": {"space_group": "Pmmn", "origin_choice": 2, "cell": {"a": 3.302, "b": 3.78, "c": 7.917}, "sites": [["Fe", "2a", 0.25, 0.25, 0.1157], ["O", "2b", 0.25, 0.75, 0.0483], ["Cl", "2b", 0.25, 0.75, 0.67]]}}, "measured": ["Measured at an unlisted temperature: a = 3.302 Å, b = 3.780 Å and c = 7.917 Å (Lind, Acta Crystallographica B 26, 1058, 1970; COD 2106381). The relaxed volume is 0.9% smaller. In the measured cell, the relaxed fractional coordinates put every atom within 0.05 Å of its measured place."], "notes_on_the_results": {"notes": ["Relaxed FeOCl: space group Pmmn, 6 atoms in the primitive cell, 16.32 Å³ per atom, 3.64 g/cm³", "Neighbours: Fe has 4 O (2 at 1.92 and 2 at 2.17 Å, the nearest two 147° apart) and 2 Cl at 2.36 Å [FeO₄Cl₂ octahedron, uneven bonds, angles 80 to 102°]. O has 4 Fe (2 at 1.92 and 2 at 2.17 Å, the nearest two 147° apart). Cl has 2 Fe at 2.36 Å (91° apart). The shortest Fe–Fe distance is 3.14 Å.", "The strongest bonds, judged by their lengths, form layers, and the shortest contact between those is Cl–Cl at 3.66 Å.", "Formation energy: −1.038 eV per atom, from ferromagnetic bcc Fe (space group Im-3m), O₂ molecules and Cl₂ molecules.", "D3's coefficients for Fe aren't steady in this crystal. As its lengths go from 85% to 102%, their change moves D3's energy by 100 meV per atom, by the program s-dftd3. In our tests of HSE06+D3, crystals in which it moved by over 8 meV per atom typically came out 2% larger in volume than in r²SCAN+rVV10, and others 3% smaller. So this cell and its energy may be false.", "Magnetism: antiferromagnetic, with no net moment. Spins are opposed in half of the Fe–Fe pairs at 3.14 Å and in all at 3.37 Å. The spins form alternating (110) layers, 2.5 Å apart. The pairs that O bridges at over 140° are Fe–O–Fe at 3.68 Å (147°), all opposed. The moments within atomic spheres, whose radii are about 0.4 of each atom's shortest bond and so grow with it, are Fe ±3.43 μB.", "This is the lowest state found from nine collinear starts. On the structure relaxed from parallel spins, rougher runs with fewer k-points give the states these energies in meV per Fe, by the share of Fe–Fe pairs that are opposed: this order (half at 3.10 Å, all at 3.29 Å, all at 3.80 Å, none at 6.58 Å and half at 6.61 Å), −293; half at 3.10 Å, none at 3.29 Å, all at 3.80 Å, none at 6.58 Å and half at 6.61 Å, −272; 1/4 at 3.10 Å, half at 3.29 Å, half at 3.80 Å, all at 6.58 Å and 3/4 at 6.61 Å, −169; half at 3.10 Å, all at 3.29 Å, none at 3.80 Å, none at 6.58 Å and half at 6.61 Å, −116; parallel, 0. With each relaxed and with the full k-points, this state lies 324 meV per Fe below parallel spins. The list leaves out further states, from −95 up. In the list, the states at −116 and 0 are metals.", "This order strains the crystal by up to 0.8%, which is averaged out in the structure above.", "Band gap (revPBE+D3): 0.34 eV, indirect. The least direct gap is 0.48 eV. That is in the zone of the magnetic cell, which is twice as large as the crystal's primitive cell and folds its bands."], "on_the_method": {"caveats": ["D3's coefficients for Fe aren't steady in this crystal. As its lengths go from 85% to 102%, their change moves D3's energy by 100 meV per atom, by the program s-dftd3. In our tests of HSE06+D3, crystals in which it moved by over 8 meV per atom typically came out 2% larger in volume than in r²SCAN+rVV10, and others 3% smaller. So this cell and its energy may be false.", "D3's coefficients change steeply with this crystal's size, which may have given it a false cell, energy, modulus or magnetic order."]}}, "run_times": {"this_calculation": ["revPBE+D3 single point, 13 runs: from 3 s (6 atoms, 180 k-points, light settings) to 45 s (12 atoms, 96 k-points, spin-polarised, light settings) on 4 vCPUs, summing to 3.1 min.", "revPBE+D3 single point (24 atoms, 54 k-points, spin-polarised, light settings): 10 s on 16 vCPUs (Intel Xeon).", "revPBE+D3 relaxation (6 atoms, 336 k-points, spin-polarised, 14 steps): 3.2 min on 4 vCPUs (Intel Xeon).", "revPBE+D3 relaxation, 3 runs (spin-polarised): from 11 s (12 atoms, 224 k-points, 2 steps) to 47 s (6 atoms, 900 k-points, 9 steps) on 16 vCPUs (Intel Xeon), summing to 87 s.", "revPBE+D3 single point with band energies, 3 runs (12 atoms, 224 k-points, spin-polarised): from 4 s (bands at 25 k-points) to 45 s (bands at 199 k-points) on 16 vCPUs, summing to 58 s.", "s-dftd3, D3 dispersion energies at several volumes (6 atoms): 2 s on 4 vCPUs (AMD EPYC).", "Together these used 67 vCPU-minutes."]}}